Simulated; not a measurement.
{"material": "amorphous Ge₀.₇Al₀.₃O₁.₈₅ on 4H-SiC", "family": "amorphous insulators on GaN and silicon carbide", "design": {"channel": "4H-SiC", "host": "Ge", "guest": "Al", "share": 0.3, "nitrogen": 0}, "what": "one periodic stack of amorphous Ge₀.₇Al₀.₃O₁.₈₅ and 4H-SiC(0001), with two interfaces", "formula": "Al12C120Ge28H24O86Si120", "method": "Quenched from the melt with the learned potential PET-MAD, and partly relaxed in r²SCAN with the channel's inner planes held. The barriers use this stack's line-up, HSE06 edges for the channel, and dielectric-dependent PBE0 edges for the vibrating glass. The channel is two mirrored halves, whose backs are capped with hydrogen and face each other across a gap.", "check_against_measurements": {"summary": "Barriers for holes were compared with 18 photoemission values from three groups, mostly of simple oxides on GaN. A change of insulator within one group's values was 0.63 eV off, against 1.03 eV for predicting no change, but among the metal oxides alone it was hardly better than predicting no change. Barriers for electrons failed the same check (1.6 eV off, no better than no change), and oxynitrides, the interface's own dipole and the other properties are unchecked.", "properties": {"barrier for holes": {"bar": "missed, with an error in a change of 0.63 eV, where 0.5 was allowed and predicting no change gives 1.03", "least_change_taken_as_resolved": "0.65 eV"}}, "failed": {"barrier for electrons": "an error in a change of 1.63 eV, against a bar of 0.50 and 1.60 for predicting no change"}}, "known_limit": "Against 12 measured cases on GaN and SiC, ten of this method's conduction edges were within about 0.8 eV, as often high as low. MgO's was about 3 eV too low, and that of an oxide of Al and Ti 1.5 eV too high. So a change in the barrier for electrons between insulators was no better than predicting none.", "caveats": ["By our own rule, a cell is partly crystallised if its cations' strongest Bragg peak is over half a perfect crystal's. Glassy ones have 0.15 to 0.4 of it, and some lie between.", "The hybrid's gaps of these glasses can miss those of real films by about 2 eV either way. Silica's is 9.9 eV against a measured 8.9 (Afanas'ev and Stesmans, 2000), and MgO's barriers on GaN are 2.3 eV for holes and 0.1 for electrons, against a measured 1.2 and 2.8 (Supardan and colleagues, 2019)."], "quench_ps": 14.1, "partly_crystallised": false, "strongest_bragg_peak_of_the_cations": 0.22, "barriers_ev": {"electrons": 0.082, "holes": 3.539}, "r2scan_gap_at_one_k_point_ev": 1.871, "largest_force_left_ev_angstrom": 0.043, "structure_from_learned_potential": {"lattice_angstrom": [[9.228, 5.328, 0.0], [-9.228, 5.328, 0.0], [0.0, 0.0, 46.821]], "sites_fractional": [["Si", 0.9995, 0.5051, 0.586], ["Si", 0.1684, 0.8409, 0.5847], ["Si", 0.0011, 0.0063, 0.5839], ["Si", 0.162, 0.3335, 0.5874], ["Si", 0.3352, 0.6743, 0.5868], ["Si", 0.3335, 0.1685, 0.5855], ["Si", 0.5034, 0.5059, 0.586], ["Si", 0.6662, 0.8391, 0.5836], ["Si", 0.5008, 0.006, 0.5845], ["Si", 0.6674, 0.339, 0.5857], ["Si", 0.8348, 0.6763, 0.5858], ["Si", 0.8346, 0.175, 0.5856], ["C", 0.1676, 0.6715, 0.5729], ["C", 0.3347, 0.0046, 0.5707], ["C", 0.1681, 0.1712, 0.5722], ["C", 0.3325, 0.5031, 0.5743], ["C", 0.4998, 0.8379, 0.5717], ["C", 0.4996, 0.3371, 0.5726], ["C", 0.6672, 0.6715, 0.5715], ["C", 0.8343, 0.0072, 0.5715], ["C", 0.6683, 0.1718, 0.5719], ["C", 0.8336, 0.508, 0.5723], ["C", 0.0007, 0.8392, 0.5717], ["C", 0.0005, 0.3383, 0.5718], ["Si", 0.1668, 0.6672, 0.5321], ["Si", 0.3336, 0.0008, 0.5312], ["Si", 0.167, 0.1675, 0.5317], ["Si", 0.3327, 0.5003, 0.5326], ["Si", 0.4995, 0.8338, 0.5315], ["Si", 0.4999, 0.3339, 0.532], ["Si", 0.6667, 0.6668, 0.5315], ["Si", 0.8335, 0.0017, 0.5313], ["Si", 0.6673, 0.1676, 0.5317], ["Si", 0.8334, 0.5016, 0.532], ["Si", 0.0, 0.834, 0.5314], ["Si", 0.0001, 0.3341, 0.5319], ["C", 0.1667, 0.5, 0.5182], ["C", 0.3333, 0.8333, 0.5182], ["C", 0.1667, 1.0, 0.5182], ["C", 0.3333, 0.3333, 0.5182], ["C", 0.5, 0.6667, 0.5182], ["C", 0.5, 0.1667, 0.5182], ["C", 0.6667, 0.5, 0.5182], ["C", 0.8333, 0.8333, 0.5182], ["C", 0.6667, 1.0, 0.5182], ["C", 0.8333, 0.3333, 0.5182], ["C", 0.0, 0.6667, 0.5182], ["C", 0.0, 0.1667, 0.5182], ["Si", 0.1667, 0.5, 0.4777], ["Si", 0.3333, 0.8333, 0.4777], ["Si", 0.1667, 1.0, 0.4777], ["Si", 0.3333, 0.3333, 0.4777], ["Si", 0.5, 0.6667, 0.4777], ["Si", 0.5, 0.1667, 0.4777], ["Si", 0.6667, 0.5, 0.4777], ["Si", 0.8333, 0.8333, 0.4777], ["Si", 0.6667, 1.0, 0.4777], ["Si", 0.8333, 0.3333, 0.4777], ["Si", 0.0, 0.6667, 0.4777], ["Si", 0.0, 0.1667, 0.4777], ["C", 0.1667, 0.6667, 0.4643], ["C", 0.3333, 0.0, 0.4643], ["C", 0.1667, 0.1667, 0.4643], ["C", 0.3333, 0.5, 0.4643], ["C", 0.5, 0.8333, 0.4643], ["C", 0.5, 0.3333, 0.4643], ["C", 0.6667, 0.6667, 0.4643], ["C", 0.8333, 0.0, 0.4643], ["C", 0.6667, 0.1667, 0.4643], ["C", 0.8333, 0.5, 0.4643], ["C", 0.0, 0.8333, 0.4643], ["C", 0.0, 0.3333, 0.4643], ["Si", 0.1667, 0.6667, 0.424], ["Si", 0.3333, 0.0, 0.424], ["Si", 0.1667, 0.1667, 0.424], ["Si", 0.3333, 0.5, 0.424], ["Si", 0.5, 0.8333, 0.424], ["Si", 0.5, 0.3333, 0.424], ["Si", 0.6667, 0.6667, 0.424], ["Si", 0.8333, 0.0, 0.424], ["Si", 0.6667, 0.1667, 0.424], ["Si", 0.8333, 0.5, 0.424], ["Si", 0.0, 0.8333, 0.424], ["Si", 0.0, 0.3333, 0.424], ["C", 1.0, 0.5, 0.4106], ["C", 0.1667, 0.8333, 0.4106], ["C", 0.0, 0.0, 0.4106], ["C", 0.1667, 0.3333, 0.4106], ["C", 0.3333, 0.6667, 0.4106], ["C", 0.3333, 0.1667, 0.4106], ["C", 0.5, 0.5, 0.4106], ["C", 0.6667, 0.8333, 0.4106], ["C", 0.5, 1.0, 0.4106], ["C", 0.6667, 0.3333, 0.4106], ["C", 0.8333, 0.6667, 0.4106], ["C", 0.8333, 0.1667, 0.4106], ["Si", 1.0, 0.5, 0.3702], ["Si", 0.1667, 0.8333, 0.3702], ["Si", 0.0, 0.0, 0.3702], ["Si", 0.1667, 0.3333, 0.3702], ["Si", 0.3333, 0.6667, 0.3702], ["Si", 0.3333, 0.1667, 0.3702], ["Si", 0.5, 0.5, 0.3702], ["Si", 0.6667, 0.8333, 0.3702], ["Si", 0.5, 1.0, 0.3702], ["Si", 0.6667, 0.3333, 0.3702], ["Si", 0.8333, 0.6667, 0.3702], ["Si", 0.8333, 0.1667, 0.3702], ["C", 0.1667, 0.6667, 0.3567], ["C", 0.3333, 0.0, 0.3567], ["C", 0.1667, 0.1667, 0.3567], ["C", 0.3333, 0.5, 0.3567], ["C", 0.5, 0.8333, 0.3567], ["C", 0.5, 0.3333, 0.3567], ["C", 0.6667, 0.6667, 0.3567], ["C", 0.8333, 0.0, 0.3567], ["C", 0.6667, 0.1667, 0.3567], ["C", 0.8333, 0.5, 0.3567], ["C", 0.0, 0.8333, 0.3567], ["C", 0.0, 0.3333, 0.3567], ["H", 0.1667, 0.6667, 0.3339], ["H", 0.3333, 0.0, 0.3339], ["H", 0.1667, 0.1667, 0.3339], ["H", 0.3333, 0.5, 0.3339], ["H", 0.5, 0.8333, 0.3339], ["H", 0.5, 0.3333, 0.3339], ["H", 0.6667, 0.6667, 0.3339], ["H", 0.8333, 0.0, 0.3339], ["H", 0.6667, 0.1667, 0.3339], ["H", 0.8333, 0.5, 0.3339], ["H", 0.0, 0.8333, 0.3339], ["H", 0.0, 0.3333, 0.3339], ["Si", 0.005, 0.4986, 1.0], ["Si", 0.1669, 0.8373, 0.0004], ["Si", 0.0047, 0.0021, 1.0], ["Si", 0.1708, 0.3361, 0.0013], ["Si", 0.335, 0.6791, 0.999], ["Si", 0.3324, 0.1691, 0.0013], ["Si", 0.4976, 0.5015, 0.9984], ["Si", 0.6674, 0.841, 0.9991], ["Si", 0.5007, 0.0011, 0.0004], ["Si", 0.6672, 0.3329, 0.9998], ["Si", 0.8263, 0.6595, 0.9969], ["Si", 0.8375, 0.1699, 0.0008], ["C", 0.1662, 0.6702, 0.0132], ["C", 0.3346, 0.0021, 0.0139], ["C", 0.1674, 0.1689, 0.0149], ["C", 0.3356, 0.5075, 0.0123], ["C", 0.5024, 0.8374, 0.0141], ["C", 0.5009, 0.3374, 0.013], ["C", 0.6646, 0.6691, 0.0113], ["C", 0.8364, 0.0021, 0.0129], ["C", 0.6679, 0.1669, 0.0133], ["C", 0.8356, 0.4996, 0.0125], ["C", 0.9961, 0.8297, 0.0121], ["C", 0.0029, 0.3334, 0.0144], ["Si", 0.1664, 0.6674, 0.0536], ["Si", 0.3336, 0.0002, 0.054], ["Si", 0.1664, 0.1668, 0.0543], ["Si", 0.3345, 0.502, 0.0533], ["Si", 0.5004, 0.8338, 0.0539], ["Si", 0.5003, 0.3346, 0.0535], ["Si", 0.6661, 0.667, 0.0528], ["Si", 0.8339, 0.0003, 0.0535], ["Si", 0.6668, 0.1666, 0.0537], ["Si", 0.8341, 0.5004, 0.0531], ["Si", 0.9987, 0.8318, 0.0531], ["Si", 0.0002, 0.333, 0.0542], ["C", 0.1667, 0.5, 0.0671], ["C", 0.3333, 0.8333, 0.0671], ["C", 0.1667, 1.0, 0.0671], ["C", 0.3333, 0.3333, 0.0671], ["C", 0.5, 0.6667, 0.0671], ["C", 0.5, 0.1667, 0.0671], ["C", 0.6667, 0.5, 0.0671], ["C", 0.8333, 0.8333, 0.0671], ["C", 0.6667, 1.0, 0.0671], ["C", 0.8333, 0.3333, 0.0671], ["C", 0.0, 0.6667, 0.0671], ["C", 0.0, 0.1667, 0.0671], ["Si", 0.1667, 0.5, 0.1076], ["Si", 0.3333, 0.8333, 0.1076], ["Si", 0.1667, 1.0, 0.1076], ["Si", 0.3333, 0.3333, 0.1076], ["Si", 0.5, 0.6667, 0.1076], ["Si", 0.5, 0.1667, 0.1076], ["Si", 0.6667, 0.5, 0.1076], ["Si", 0.8333, 0.8333, 0.1076], ["Si", 0.6667, 1.0, 0.1076], ["Si", 0.8333, 0.3333, 0.1076], ["Si", 0.0, 0.6667, 0.1076], ["Si", 0.0, 0.1667, 0.1076], ["C", 0.1667, 0.6667, 0.121], ["C", 0.3333, 0.0, 0.121], ["C", 0.1667, 0.1667, 0.121], ["C", 0.3333, 0.5, 0.121], ["C", 0.5, 0.8333, 0.121], ["C", 0.5, 0.3333, 0.121], ["C", 0.6667, 0.6667, 0.121], ["C", 0.8333, 0.0, 0.121], ["C", 0.6667, 0.1667, 0.121], ["C", 0.8333, 0.5, 0.121], ["C", 0.0, 0.8333, 0.121], ["C", 0.0, 0.3333, 0.121], ["Si", 0.1667, 0.6667, 0.1613], ["Si", 0.3333, 0.0, 0.1613], ["Si", 0.1667, 0.1667, 0.1613], ["Si", 0.3333, 0.5, 0.1613], ["Si", 0.5, 0.8333, 0.1613], ["Si", 0.5, 0.3333, 0.1613], ["Si", 0.6667, 0.6667, 0.1613], ["Si", 0.8333, 0.0, 0.1613], ["Si", 0.6667, 0.1667, 0.1613], ["Si", 0.8333, 0.5, 0.1613], ["Si", 0.0, 0.8333, 0.1613], ["Si", 0.0, 0.3333, 0.1613], ["C", 1.0, 0.5, 0.1747], ["C", 0.1667, 0.8333, 0.1747], ["C", 0.0, 0.0, 0.1747], ["C", 0.1667, 0.3333, 0.1747], ["C", 0.3333, 0.6667, 0.1747], ["C", 0.3333, 0.1667, 0.1747], ["C", 0.5, 0.5, 0.1747], ["C", 0.6667, 0.8333, 0.1747], ["C", 0.5, 1.0, 0.1747], ["C", 0.6667, 0.3333, 0.1747], ["C", 0.8333, 0.6667, 0.1747], ["C", 0.8333, 0.1667, 0.1747], ["Si", 1.0, 0.5, 0.2151], ["Si", 0.1667, 0.8333, 0.2151], ["Si", 0.0, 0.0, 0.2151], ["Si", 0.1667, 0.3333, 0.2151], ["Si", 0.3333, 0.6667, 0.2151], ["Si", 0.3333, 0.1667, 0.2151], ["Si", 0.5, 0.5, 0.2151], ["Si", 0.6667, 0.8333, 0.2151], ["Si", 0.5, 1.0, 0.2151], ["Si", 0.6667, 0.3333, 0.2151], ["Si", 0.8333, 0.6667, 0.2151], ["Si", 0.8333, 0.1667, 0.2151], ["C", 0.1667, 0.6667, 0.2286], ["C", 0.3333, 0.0, 0.2286], ["C", 0.1667, 0.1667, 0.2286], ["C", 0.3333, 0.5, 0.2286], ["C", 0.5, 0.8333, 0.2286], ["C", 0.5, 0.3333, 0.2286], ["C", 0.6667, 0.6667, 0.2286], ["C", 0.8333, 0.0, 0.2286], ["C", 0.6667, 0.1667, 0.2286], ["C", 0.8333, 0.5, 0.2286], ["C", 0.0, 0.8333, 0.2286], ["C", 0.0, 0.3333, 0.2286], ["H", 0.1667, 0.6667, 0.2514], ["H", 0.3333, 0.0, 0.2514], ["H", 0.1667, 0.1667, 0.2514], ["H", 0.3333, 0.5, 0.2514], ["H", 0.5, 0.8333, 0.2514], ["H", 0.5, 0.3333, 0.2514], ["H", 0.6667, 0.6667, 0.2514], ["H", 0.8333, 0.0, 0.2514], ["H", 0.6667, 0.1667, 0.2514], ["H", 0.8333, 0.5, 0.2514], ["H", 0.0, 0.8333, 0.2514], ["H", 0.0, 0.3333, 0.2514], ["O", 0.1358, 0.3049, 0.6216], ["O", 0.426, 0.123, 0.6701], ["O", 0.2481, 0.2761, 0.6718], ["O", 0.3911, 0.1721, 0.8672], ["O", 0.6762, 0.1264, 0.9204], ["Al", 0.9845, 0.1642, 0.6409], ["O", 0.1812, 0.5075, 0.7682], ["O", 0.4228, 0.0594, 0.8099], ["O", 0.398, 0.5662, 0.6671], ["O", 0.8904, 0.843, 0.8694], ["O", 0.4997, 0.9935, 0.9649], ["Al", 0.4179, 0.2976, 0.756], ["O", 0.1762, 0.861, 0.6193], ["O", 0.0075, 0.1246, 0.8677], ["Al", 0.471, 0.9872, 0.6887], ["O", 0.9971, 0.5961, 0.8314], ["Ge", 0.2539, 0.0284, 0.7277], ["Ge", 0.9509, 0.9808, 0.8407], ["Ge", 0.611, 0.8525, 0.7521], ["O", 0.8618, 0.4024, 0.9226], ["Al", 0.6993, 0.9079, 0.6855], ["O", 0.8389, 0.7052, 0.6211], ["O", 0.576, 0.3518, 0.9166], ["O", 0.2029, 0.8817, 0.8462], ["O", 0.5601, 0.2616, 0.7664], ["O", 0.0312, 0.4844, 0.9661], ["O", 0.5149, 0.4844, 0.7511], ["O", 0.9853, 0.4939, 0.6203], ["Ge", 0.206, 0.4199, 0.6796], ["Ge", 0.1278, 0.1155, 0.7844], ["O", 0.1896, 0.4662, 0.8286], ["O", 0.9493, 0.8429, 0.817], ["Ge", 0.6657, 0.9804, 0.9382], ["Ge", 0.072, 0.7792, 0.8203], ["O", 0.4463, 0.5825, 0.8009], ["O", 0.0848, 0.0048, 0.9136], ["Ge", 0.553, 0.5627, 0.6561], ["O", 0.6599, 0.3271, 0.9657], ["O", 0.5147, 0.0066, 0.8616], ["Al", 0.4042, 0.2036, 0.9035], ["O", 0.1203, 0.1156, 0.8207], ["O", 0.5215, 0.5115, 0.6207], ["O", 0.3168, 0.8701, 0.664], ["Ge", 0.2591, 0.606, 0.7348], ["Ge", 0.8562, 0.192, 0.8156], ["O", 0.4861, 0.4891, 0.961], ["O", 0.8938, 0.3049, 0.8445], ["O", 0.6985, 0.7341, 0.667], ["O", 0.0789, 0.9616, 0.7141], ["O", 0.3372, 0.0292, 0.9242], ["Ge", 0.3399, 0.857, 0.9422], ["Ge", 0.3374, 0.0007, 0.6359], ["Al", 0.6827, 0.2845, 0.9306], ["Ge", 0.1822, 0.0233, 0.9454], ["O", 0.3183, 0.5419, 0.919], ["Ge", 0.9201, 0.8891, 0.7375], ["O", 0.1863, 0.8648, 0.9647], ["O", 0.0343, 0.2638, 0.9203], ["O", 0.4441, 0.729, 0.7369], ["Al", 0.0156, 0.6668, 0.7574], ["O", 0.3749, 0.9705, 0.7209], ["O", 0.8427, 0.1758, 0.9653], ["Al", 0.8314, 0.3562, 0.6367], ["O", 0.6923, 0.5243, 0.7987], ["O", 0.5079, 0.8369, 0.6796], ["O", 0.3652, 0.2236, 0.719], ["Al", 0.7261, 0.3939, 0.7845], ["O", 0.6862, 0.0761, 0.6934], ["O", 0.4919, 0.0091, 0.6195], ["O", 0.0714, 0.4859, 0.8825], ["Al", 0.9841, 0.3726, 0.761], ["Ge", 0.9508, 0.3349, 0.942], ["Ge", 0.851, 0.2525, 0.6947], ["O", 0.1766, 0.5692, 0.6716], ["O", 0.3495, 0.6927, 0.6213], ["Ge", 0.2637, 0.4578, 0.7968], ["O", 0.6722, 0.8444, 0.6185], ["Ge", 0.4024, 0.2691, 0.6815], ["O", 0.6694, 0.8621, 0.9642], ["O", 0.3373, 0.7116, 0.9653], ["O", 0.858, 0.9929, 0.6627], ["Ge", 0.4956, 0.8559, 0.8786], ["O", 0.9007, 0.4789, 0.7682], ["O", 0.9138, 0.2892, 0.7289], ["O", 0.8087, 0.3556, 0.6734], ["O", 0.5624, 0.4315, 0.6768], ["O", 0.893, 0.7198, 0.7443], ["O", 0.8442, 0.1912, 0.6219], ["O", 0.7922, 0.6292, 0.9631], ["O", 0.6889, 0.7768, 0.7737], ["Ge", 0.9961, 0.0994, 0.9041], ["O", 0.1337, 0.6618, 0.731], ["Ge", 0.7462, 0.798, 0.8916], ["O", 0.724, 0.2315, 0.7996], ["Ge", 0.378, 0.0342, 0.8457], ["O", 0.2671, 0.3061, 0.779], ["O", 0.0086, 0.2698, 0.6741], ["Ge", 0.8191, 0.8477, 0.6367], ["O", 0.9886, 0.2644, 0.7885], ["O", 0.6032, 0.9981, 0.7645], ["O", 0.1232, 0.7776, 0.7848], ["O", 0.984, 0.0084, 0.6197], ["O", 0.6676, 0.6456, 0.9117], ["Al", 0.6507, 0.5257, 0.9383], ["Ge", 0.311, 0.4039, 0.9392], ["O", 0.3337, 0.7041, 0.8698], ["Ge", 0.0466, 0.4766, 0.8459], ["O", 0.2958, 0.2723, 0.9164], ["Ge", 0.2271, 0.6113, 0.8994], ["O", 0.7543, 0.8895, 0.7226], ["O", 0.4947, 0.8585, 0.9182], ["O", 0.9745, 0.0299, 0.7624], ["O", 0.8178, 0.0173, 0.8231], ["O", 0.2022, 0.7354, 0.9188], ["O", 0.0262, 0.0058, 0.9658], ["O", 0.2627, 0.089, 0.7638], ["O", 0.8039, 0.9634, 0.9145], ["O", 0.331, 0.153, 0.6206], ["Al", 0.5512, 0.105, 0.7841], ["O", 0.6783, 0.3382, 0.62], ["Ge", 0.5929, 0.589, 0.7814], ["Ge", 0.3423, 0.7117, 0.6582], ["O", 0.1801, 0.3409, 0.9664], ["O", 0.2342, 0.4497, 0.7169], ["O", 0.6282, 0.8179, 0.8688], ["O", 0.3195, 0.1693, 0.9668]]}, "structure_after_r2scan": {"lattice_angstrom": [[9.228, 5.328, 0.0], [-9.228, 5.328, 0.0], [0.0, 0.0, 46.821]], "sites_fractional": [["Si", 0.998, 0.5003, 0.5863], ["Si", 0.1669, 0.8363, 0.5846], ["Si", 0.9997, 0.0014, 0.5836], ["Si", 0.1611, 0.329, 0.5875], ["Si", 0.3338, 0.6689, 0.5865], ["Si", 0.3329, 0.1642, 0.5857], ["Si", 0.5027, 0.5011, 0.5857], ["Si", 0.6648, 0.8344, 0.5836], ["Si", 0.5, 0.0015, 0.5843], ["Si", 0.6665, 0.3347, 0.5858], ["Si", 0.8338, 0.6713, 0.5854], ["Si", 0.8333, 0.1699, 0.5852], ["C", 0.1662, 0.6672, 0.573], ["C", 0.3338, 0.0007, 0.5708], ["C", 0.1675, 0.1673, 0.5724], ["C", 0.3317, 0.4988, 0.5744], ["C", 0.4987, 0.8338, 0.5718], ["C", 0.4988, 0.333, 0.5727], ["C", 0.6661, 0.6676, 0.5715], ["C", 0.833, 0.0028, 0.5715], ["C", 0.6671, 0.1679, 0.5719], ["C", 0.8328, 0.5038, 0.5724], ["C", 0.9999, 0.8351, 0.5716], ["C", 1.0, 0.3347, 0.572], ["Si", 0.1665, 0.6664, 0.5321], ["Si", 0.3334, 0.0002, 0.5312], ["Si", 0.167, 0.1669, 0.5318], ["Si", 0.3325, 0.4993, 0.5326], ["Si", 0.4994, 0.8331, 0.5315], ["Si", 0.4997, 0.333, 0.532], ["Si", 0.6665, 0.6662, 0.5314], ["Si", 0.8332, 0.001, 0.5312], ["Si", 0.667, 0.1669, 0.5316], ["Si", 0.8332, 0.5009, 0.532], ["Si", 1.0, 0.8334, 0.5313], ["Si", 0.0001, 0.3336, 0.5319], ["C", 0.1667, 0.5, 0.5182], ["C", 0.3333, 0.8333, 0.5182], ["C", 0.1667, 1.0, 0.5182], ["C", 0.3333, 0.3333, 0.5182], ["C", 0.5, 0.6667, 0.5182], ["C", 0.5, 0.1667, 0.5182], ["C", 0.6667, 0.5, 0.5182], ["C", 0.8333, 0.8333, 0.5182], ["C", 0.6667, 1.0, 0.5182], ["C", 0.8333, 0.3333, 0.5182], ["C", 0.0, 0.6667, 0.5182], ["C", 0.0, 0.1667, 0.5182], ["Si", 0.1667, 0.5, 0.4777], ["Si", 0.3333, 0.8333, 0.4777], ["Si", 0.1667, 1.0, 0.4777], ["Si", 0.3333, 0.3333, 0.4777], ["Si", 0.5, 0.6667, 0.4777], ["Si", 0.5, 0.1667, 0.4777], ["Si", 0.6667, 0.5, 0.4777], ["Si", 0.8333, 0.8333, 0.4777], ["Si", 0.6667, 1.0, 0.4777], ["Si", 0.8333, 0.3333, 0.4777], ["Si", 0.0, 0.6667, 0.4777], ["Si", 0.0, 0.1667, 0.4777], ["C", 0.1667, 0.6667, 0.4643], ["C", 0.3333, 0.0, 0.4643], ["C", 0.1667, 0.1667, 0.4643], ["C", 0.3333, 0.5, 0.4643], ["C", 0.5, 0.8333, 0.4643], ["C", 0.5, 0.3333, 0.4643], ["C", 0.6667, 0.6667, 0.4643], ["C", 0.8333, 0.0, 0.4643], ["C", 0.6667, 0.1667, 0.4643], ["C", 0.8333, 0.5, 0.4643], ["C", 0.0, 0.8333, 0.4643], ["C", 0.0, 0.3333, 0.4643], ["Si", 0.1667, 0.6667, 0.424], ["Si", 0.3333, 0.0, 0.424], ["Si", 0.1667, 0.1667, 0.424], ["Si", 0.3333, 0.5, 0.424], ["Si", 0.5, 0.8333, 0.424], ["Si", 0.5, 0.3333, 0.424], ["Si", 0.6667, 0.6667, 0.424], ["Si", 0.8333, 0.0, 0.424], ["Si", 0.6667, 0.1667, 0.424], ["Si", 0.8333, 0.5, 0.424], ["Si", 0.0, 0.8333, 0.424], ["Si", 0.0, 0.3333, 0.424], ["C", 1.0, 0.5, 0.4106], ["C", 0.1667, 0.8333, 0.4106], ["C", 0.0, 0.0, 0.4106], ["C", 0.1667, 0.3333, 0.4106], ["C", 0.3333, 0.6667, 0.4106], ["C", 0.3333, 0.1667, 0.4106], ["C", 0.5, 0.5, 0.4106], ["C", 0.6667, 0.8333, 0.4106], ["C", 0.5, 1.0, 0.4106], ["C", 0.6667, 0.3333, 0.4106], ["C", 0.8333, 0.6667, 0.4106], ["C", 0.8333, 0.1667, 0.4106], ["Si", 1.0, 0.5, 0.3702], ["Si", 0.1667, 0.8333, 0.3702], ["Si", 0.0, 0.0, 0.3702], ["Si", 0.1667, 0.3333, 0.3702], ["Si", 0.3333, 0.6667, 0.3702], ["Si", 0.3333, 0.1667, 0.3702], ["Si", 0.5, 0.5, 0.3702], ["Si", 0.6667, 0.8333, 0.3702], ["Si", 0.5, 1.0, 0.3702], ["Si", 0.6667, 0.3333, 0.3702], ["Si", 0.8333, 0.6667, 0.3702], ["Si", 0.8333, 0.1667, 0.3702], ["C", 0.1667, 0.6667, 0.3567], ["C", 0.3333, 0.0, 0.3567], ["C", 0.1667, 0.1667, 0.3567], ["C", 0.3333, 0.5, 0.3567], ["C", 0.5, 0.8333, 0.3567], ["C", 0.5, 0.3333, 0.3567], ["C", 0.6667, 0.6667, 0.3567], ["C", 0.8333, 0.0, 0.3567], ["C", 0.6667, 0.1667, 0.3567], ["C", 0.8333, 0.5, 0.3567], ["C", 0.0, 0.8333, 0.3567], ["C", 0.0, 0.3333, 0.3567], ["H", 0.1667, 0.6667, 0.3339], ["H", 0.3333, 0.0, 0.3339], ["H", 0.1667, 0.1667, 0.3339], ["H", 0.3333, 0.5, 0.3339], ["H", 0.5, 0.8333, 0.3339], ["H", 0.5, 0.3333, 0.3339], ["H", 0.6667, 0.6667, 0.3339], ["H", 0.8333, 0.0, 0.3339], ["H", 0.6667, 0.1667, 0.3339], ["H", 0.8333, 0.5, 0.3339], ["H", 0.0, 0.8333, 0.3339], ["H", 0.0, 0.3333, 0.3339], ["Si", 0.004, 0.4945, 0.9998], ["Si", 0.1652, 0.8324, 0.0008], ["Si", 0.0033, 0.9987, 0.0002], ["Si", 0.1693, 0.3317, 0.0012], ["Si", 0.3335, 0.674, 0.9991], ["Si", 0.3312, 0.1644, 0.0013], ["Si", 0.4965, 0.4967, 0.9989], ["Si", 0.6661, 0.8355, 0.9997], ["Si", 0.4994, 0.9964, 0.0001], ["Si", 0.6672, 0.3318, 0.9994], ["Si", 0.8268, 0.6575, 0.9975], ["Si", 0.836, 0.1659, 0.0011], ["C", 0.1649, 0.6659, 0.0132], ["C", 0.3338, 0.9983, 0.0137], ["C", 0.167, 0.1658, 0.0148], ["C", 0.3344, 0.5034, 0.0121], ["C", 0.5011, 0.8335, 0.0141], ["C", 0.5003, 0.333, 0.0129], ["C", 0.6637, 0.6651, 0.0117], ["C", 0.8351, 0.9986, 0.013], ["C", 0.6663, 0.1648, 0.0127], ["C", 0.8353, 0.4966, 0.0125], ["C", 0.9957, 0.8273, 0.0124], ["C", 0.0019, 0.3298, 0.0143], ["Si", 0.166, 0.6666, 0.0536], ["Si", 0.3336, 0.9995, 0.0539], ["Si", 0.1663, 0.1664, 0.0543], ["Si", 0.3342, 0.5013, 0.0533], ["Si", 0.5001, 0.8332, 0.0539], ["Si", 0.5001, 0.3336, 0.0535], ["Si", 0.6657, 0.6662, 0.053], ["Si", 0.8338, 0.9997, 0.0536], ["Si", 0.6663, 0.1663, 0.0535], ["Si", 0.8341, 0.4997, 0.0531], ["Si", 0.9986, 0.8313, 0.0532], ["Si", 0.0002, 0.3324, 0.0542], ["C", 0.1667, 0.5, 0.0671], ["C", 0.3333, 0.8333, 0.0671], ["C", 0.1667, 1.0, 0.0671], ["C", 0.3333, 0.3333, 0.0671], ["C", 0.5, 0.6667, 0.0671], ["C", 0.5, 0.1667, 0.0671], ["C", 0.6667, 0.5, 0.0671], ["C", 0.8333, 0.8333, 0.0671], ["C", 0.6667, 1.0, 0.0671], ["C", 0.8333, 0.3333, 0.0671], ["C", 0.0, 0.6667, 0.0671], ["C", 0.0, 0.1667, 0.0671], ["Si", 0.1667, 0.5, 0.1076], ["Si", 0.3333, 0.8333, 0.1076], ["Si", 0.1667, 1.0, 0.1076], ["Si", 0.3333, 0.3333, 0.1076], ["Si", 0.5, 0.6667, 0.1076], ["Si", 0.5, 0.1667, 0.1076], ["Si", 0.6667, 0.5, 0.1076], ["Si", 0.8333, 0.8333, 0.1076], ["Si", 0.6667, 1.0, 0.1076], ["Si", 0.8333, 0.3333, 0.1076], ["Si", 0.0, 0.6667, 0.1076], ["Si", 0.0, 0.1667, 0.1076], ["C", 0.1667, 0.6667, 0.121], ["C", 0.3333, 0.0, 0.121], ["C", 0.1667, 0.1667, 0.121], ["C", 0.3333, 0.5, 0.121], ["C", 0.5, 0.8333, 0.121], ["C", 0.5, 0.3333, 0.121], ["C", 0.6667, 0.6667, 0.121], ["C", 0.8333, 0.0, 0.121], ["C", 0.6667, 0.1667, 0.121], ["C", 0.8333, 0.5, 0.121], ["C", 0.0, 0.8333, 0.121], ["C", 0.0, 0.3333, 0.121], ["Si", 0.1667, 0.6667, 0.1613], ["Si", 0.3333, 0.0, 0.1613], ["Si", 0.1667, 0.1667, 0.1613], ["Si", 0.3333, 0.5, 0.1613], ["Si", 0.5, 0.8333, 0.1613], ["Si", 0.5, 0.3333, 0.1613], ["Si", 0.6667, 0.6667, 0.1613], ["Si", 0.8333, 0.0, 0.1613], ["Si", 0.6667, 0.1667, 0.1613], ["Si", 0.8333, 0.5, 0.1613], ["Si", 0.0, 0.8333, 0.1613], ["Si", 0.0, 0.3333, 0.1613], ["C", 1.0, 0.5, 0.1747], ["C", 0.1667, 0.8333, 0.1747], ["C", 0.0, 0.0, 0.1747], ["C", 0.1667, 0.3333, 0.1747], ["C", 0.3333, 0.6667, 0.1747], ["C", 0.3333, 0.1667, 0.1747], ["C", 0.5, 0.5, 0.1747], ["C", 0.6667, 0.8333, 0.1747], ["C", 0.5, 1.0, 0.1747], ["C", 0.6667, 0.3333, 0.1747], ["C", 0.8333, 0.6667, 0.1747], ["C", 0.8333, 0.1667, 0.1747], ["Si", 1.0, 0.5, 0.2151], ["Si", 0.1667, 0.8333, 0.2151], ["Si", 0.0, 0.0, 0.2151], ["Si", 0.1667, 0.3333, 0.2151], ["Si", 0.3333, 0.6667, 0.2151], ["Si", 0.3333, 0.1667, 0.2151], ["Si", 0.5, 0.5, 0.2151], ["Si", 0.6667, 0.8333, 0.2151], ["Si", 0.5, 1.0, 0.2151], ["Si", 0.6667, 0.3333, 0.2151], ["Si", 0.8333, 0.6667, 0.2151], ["Si", 0.8333, 0.1667, 0.2151], ["C", 0.1667, 0.6667, 0.2286], ["C", 0.3333, 0.0, 0.2286], ["C", 0.1667, 0.1667, 0.2286], ["C", 0.3333, 0.5, 0.2286], ["C", 0.5, 0.8333, 0.2286], ["C", 0.5, 0.3333, 0.2286], ["C", 0.6667, 0.6667, 0.2286], ["C", 0.8333, 0.0, 0.2286], ["C", 0.6667, 0.1667, 0.2286], ["C", 0.8333, 0.5, 0.2286], ["C", 0.0, 0.8333, 0.2286], ["C", 0.0, 0.3333, 0.2286], ["H", 0.1667, 0.6667, 0.2514], ["H", 0.3333, 0.0, 0.2514], ["H", 0.1667, 0.1667, 0.2514], ["H", 0.3333, 0.5, 0.2514], ["H", 0.5, 0.8333, 0.2514], ["H", 0.5, 0.3333, 0.2514], ["H", 0.6667, 0.6667, 0.2514], ["H", 0.8333, 0.0, 0.2514], ["H", 0.6667, 0.1667, 0.2514], ["H", 0.8333, 0.5, 0.2514], ["H", 0.0, 0.8333, 0.2514], ["H", 0.0, 0.3333, 0.2514], ["O", 0.1337, 0.2974, 0.6219], ["O", 0.4225, 0.105, 0.6703], ["O", 0.2414, 0.2529, 0.6721], ["O", 0.3817, 0.1401, 0.8674], ["O", 0.6748, 0.1084, 0.9198], ["Al", 0.9803, 0.1519, 0.64], ["O", 0.1721, 0.4671, 0.7684], ["O", 0.4081, 0.0268, 0.8102], ["O", 0.3892, 0.5431, 0.6659], ["O", 0.8842, 0.8113, 0.8716], ["O", 0.4982, 0.984, 0.9643], ["Al", 0.408, 0.2587, 0.7566], ["O", 0.1738, 0.8545, 0.6194], ["O", 0.9961, 0.0931, 0.868], ["Al", 0.4671, 0.965, 0.6881], ["O", 0.9893, 0.5582, 0.8317], ["Ge", 0.2446, 0.9969, 0.7267], ["Ge", 0.9402, 0.9436, 0.8424], ["Ge", 0.6011, 0.8146, 0.7527], ["O", 0.8607, 0.3852, 0.9225], ["Al", 0.6926, 0.8837, 0.6855], ["O", 0.8385, 0.6972, 0.6209], ["O", 0.5716, 0.3274, 0.9159], ["O", 0.194, 0.8458, 0.8471], ["O", 0.5507, 0.2236, 0.7672], ["O", 0.0286, 0.4767, 0.9659], ["O", 0.5041, 0.4451, 0.752], ["O", 0.9821, 0.4855, 0.6206], ["Ge", 0.2011, 0.3992, 0.6787], ["Ge", 0.12, 0.0734, 0.7852], ["O", 0.1792, 0.4269, 0.8292], ["O", 0.9334, 0.8008, 0.8194], ["Ge", 0.6565, 0.9615, 0.9384], ["Ge", 0.0602, 0.7423, 0.8218], ["O", 0.4353, 0.5416, 0.8017], ["O", 0.0809, 0.9882, 0.914], ["Ge", 0.5484, 0.5443, 0.656], ["O", 0.6623, 0.3347, 0.9644], ["O", 0.5096, 0.9751, 0.86], ["Al", 0.4001, 0.1837, 0.9035], ["O", 0.1113, 0.0724, 0.8215], ["O", 0.5229, 0.5008, 0.6205], ["O", 0.3161, 0.8541, 0.6631], ["Ge", 0.2498, 0.5715, 0.7354], ["Ge", 0.8465, 0.155, 0.8168], ["O", 0.4846, 0.4749, 0.9616], ["O", 0.885, 0.2702, 0.8455], ["O", 0.6925, 0.7162, 0.6667], ["O", 0.0678, 0.928, 0.714], ["O", 0.3312, 0.0117, 0.9245], ["Ge", 0.3321, 0.8432, 0.9421], ["Ge", 0.3364, 0.9903, 0.6356], ["Al", 0.6817, 0.2662, 0.9302], ["Ge", 0.1782, 0.0119, 0.9461], ["O", 0.3158, 0.5254, 0.9198], ["Ge", 0.9101, 0.8537, 0.7376], ["O", 0.1808, 0.8533, 0.9647], ["O", 0.0256, 0.2416, 0.9203], ["O", 0.436, 0.6903, 0.7372], ["Al", 0.0031, 0.6307, 0.7586], ["O", 0.3679, 0.9421, 0.7202], ["O", 0.8398, 0.1693, 0.9656], ["Al", 0.829, 0.3451, 0.6366], ["O", 0.6831, 0.4863, 0.7992], ["O", 0.5006, 0.8125, 0.6802], ["O", 0.3564, 0.1936, 0.719], ["Al", 0.7162, 0.3546, 0.7856], ["O", 0.6802, 0.0529, 0.6933], ["O", 0.4912, 0.0014, 0.6194], ["O", 0.0697, 0.4602, 0.8832], ["Al", 0.9742, 0.3362, 0.7615], ["Ge", 0.9532, 0.3234, 0.9427], ["Ge", 0.8454, 0.2296, 0.6944], ["O", 0.1726, 0.5512, 0.6725], ["O", 0.3462, 0.6798, 0.6212], ["Ge", 0.2527, 0.4175, 0.7974], ["O", 0.6705, 0.8366, 0.6186], ["Ge", 0.3964, 0.2492, 0.6818], ["O", 0.666, 0.8502, 0.9647], ["O", 0.3332, 0.7033, 0.9652], ["O", 0.8532, 0.9759, 0.6632], ["Ge", 0.4929, 0.8295, 0.8789], ["O", 0.89, 0.4414, 0.769], ["O", 0.9051, 0.2588, 0.7289], ["O", 0.8041, 0.3352, 0.6735], ["O", 0.5552, 0.4136, 0.6775], ["O", 0.8834, 0.685, 0.7445], ["O", 0.8417, 0.182, 0.6218], ["O", 0.7944, 0.6266, 0.9639], ["O", 0.6778, 0.7374, 0.774], ["Ge", 0.9856, 0.0763, 0.9048], ["O", 0.125, 0.6283, 0.733], ["Ge", 0.7408, 0.7685, 0.8942], ["O", 0.712, 0.1923, 0.8008], ["Ge", 0.3678, 0.001, 0.8464], ["O", 0.2562, 0.2652, 0.7802], ["O", 0.0042, 0.2512, 0.6737], ["Ge", 0.8157, 0.8359, 0.6365], ["O", 0.9755, 0.2273, 0.789], ["O", 0.588, 0.956, 0.766], ["O", 0.108, 0.7428, 0.7861], ["O", 0.9799, 0.9995, 0.6196], ["O", 0.663, 0.6142, 0.9134], ["Al", 0.6527, 0.4992, 0.9412], ["Ge", 0.3124, 0.3881, 0.9398], ["O", 0.3308, 0.6777, 0.8699], ["Ge", 0.0392, 0.4408, 0.847], ["O", 0.2946, 0.2568, 0.9164], ["Ge", 0.2241, 0.592, 0.8998], ["O", 0.7454, 0.8583, 0.7231], ["O", 0.4885, 0.8404, 0.9181], ["O", 0.966, 0.9905, 0.7634], ["O", 0.8095, 0.9803, 0.8238], ["O", 0.1981, 0.7187, 0.918], ["O", 0.0245, 0.0007, 0.9659], ["O", 0.2545, 0.0527, 0.7632], ["O", 0.7962, 0.9388, 0.9154], ["O", 0.3316, 0.1451, 0.6209], ["Al", 0.5391, 0.0665, 0.7852], ["O", 0.6776, 0.3315, 0.6201], ["Ge", 0.5822, 0.5499, 0.7822], ["Ge", 0.336, 0.693, 0.658], ["O", 0.1767, 0.333, 0.966], ["O", 0.2259, 0.4203, 0.7162], ["O", 0.6243, 0.7878, 0.8706], ["O", 0.3175, 0.1603, 0.9666]]}, "definitions": "The barrier for holes is the channel's valence edge less the insulator's, and that for electrons is the insulator's conduction edge less the channel's. By our own rule, the glass's valence edge passes over one filled level for every 20 anions, which in oxides usually puts it 0.2 to 0.7 eV under the highest, and with nitrogen can put it further. Its conduction edge passes over up to as many empty levels that are spread over fewer than ten atoms.", "run_times": ["r²SCAN and HSE06 on the channel's crystal (8 atoms): 8 s on 16 vCPUs (Intel Xeon).", "melt, quench and vibrations of the glass with PET-MAD, 6 runs (114 atoms): 1,152 to 2,386 s each on 4 vCPUs (AMD EPYC, Intel Xeon).", "r²SCAN relaxation of the glass in the DFT code, 6 runs (114 atoms): 178 to 1,010 s each on 16 vCPUs (Intel Xeon).", "levels of the glass in the DFT code, once with HSE06 and twice with dielectric-dependent PBE0, 6 runs (114 atoms): 486 to 1,150 s each on 16 vCPUs (AMD EPYC, Intel Xeon).", "melt and quench of the insulator on the channel with PET-MAD, 10 runs (294 atoms): 722 to 1,691 s each on 16 vCPUs (AMD EPYC, Intel Xeon).", "r²SCAN relaxation of the stack in the DFT code, 10 runs (390 atoms): 276 to 544 s each on 16 vCPUs (Intel Xeon)."]}